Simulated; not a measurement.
{"formula": "Cu3Co4O12", "space_group": "Im-3", "property": "Bader charges", "method": {"name": "r²SCAN+U (U = 2.3 eV on Co), with Bader's analysis of the density", "program": "our DFT code", "known_error": "In our tests on over 100 crystals, our DFT code's and VASP's mean charges of an element differed by 0.01 e in the median, and by about 0.3 e at most, in perchlorates, where our DFT code's match a calculation with all the electrons."}, "notes": ["A Bader charge is not an oxidation state: in a salt it's usually smaller, and in an alloy it also counts how the atoms share the space.", "Our own script averages the atoms' charges, and gives any maximum of the density on a bond between two like atoms of a non-metal or metalloid to those atoms.", "Electrons between the atoms, as in an electride, count as an atom's unless the density has a maximum there.", "The remaining notes are on the crystal's structure and ground state.", "r²SCAN binds monovalent Cu in oxides too weakly against divalent Cu and the metal, by about 0.1 eV for each Cu atom in our test against measurement. So it makes Cu₂O unstable against CuO and Cu, though the real one is stable.", "r²SCAN+U can choose the wrong magnetic order, or give one to a crystal that really has none."], "caution": "The crystal's structure or ground state is in some doubt; see the notes after the results.", "values": {"mean_charges_e": {"Cu": 1.38, "Co": 1.64, "O": -0.89}, "mean_basin_volumes_Å3": {"Cu": 7.8, "Co": 6.8, "O": 10.1}}, "structure": {"cell": {"a": 7.007}, "sites": [["Cu", "6b", 0, 0.5, 0.5], ["Co", "8c", 0.25, 0.25, 0.25], ["O", "24g", 0, 0.1802, 0.3143]], "relaxed_in": "r²SCAN+U (U = 2.3 eV on Co)", "starting_structure": "a calculated one from the Materials Project"}, "ground_state": {"method": "r²SCAN+U", "program": "our DFT code", "energy_above_hull_meV_per_atom": 146, "magnetic_order": "ferromagnetic"}, "notes_on_the_results": {"notes": ["The remaining notes are on the crystal's structure and ground state.", "The crystal's relaxation began in space group C2/m with 19 atoms in the primitive cell, and ended within 0.03 Å of the higher symmetry of space group Im-3.", "One compound that might be among its lowest competing phases, Cu₅Co₁₉O₃₂ (structure by analogy, space group R3m, with 56 atoms in its primitive cell), went uncalculated, so the energy above the hull may be too low.", "The Co ions lie on a symmetry axis and, by a rough count from the net moment, may have their d level partly filled. Uniform strains that split it led to no clearly lower state, but no run started from a Jahn–Teller distortion that alternates from ion to ion. So r²SCAN+U could have missed a gap that needs such a distortion, or an order of the orbitals or charges.", "The crystal comes out as a metal with its U, which suits insulators: a U favours moments, and an order of charges or orbitals that would open a gap can be missed."]}, "run_times": {"this_property": ["Our DFT code, r²SCAN+U single point with Bader charges (19 atoms, 8×8×8 k-mesh, spin-polarised): 46 s on 16 vCPUs (Intel Xeon)."]}}